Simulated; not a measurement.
{"formula": "GdB6", "space_group": "Pm-3m", "property": "plasma frequency and Fermi velocity", "method": {"name": "r²SCAN", "program": "The DFT code and BoltzTraP2 26.3.1", "known_error": "In our tests on 28 metals, its plasma frequencies missed the measured ones by 13% in the median and were mostly too high, most of all in the magnets Fe and FeSn, at 1.7 and 2.6 times the measured."}, "notes": ["BoltzTraP2 interpolated the bands from 935 irreducible k-points. The sums over the Fermi surface are at 300 K, without spin–orbit coupling, averaged over magnetic domains. The plasma frequency is Drude's, unscreened. All electrons are taken to have one mean free path λ, which isn't calculated. Correlations that make electrons heavier are left out.", "These are the figures of the magnetic order that is given, and can change much with that order.", "The remaining notes are on the crystal's structure and ground state.", "r²SCAN can choose the wrong magnetic order in a metal."], "structure": {"cell": {"a": 4.1}, "sites": [["Gd", "1a", 0, 0, 0], ["B", "6f", 0.1991, 0.5, 0.5]], "relaxed_in": "r²SCAN", "starting_structure": "a measured one from the Crystallography Open Database"}, "values": {"plasma_frequency_eV": 4.92, "rms_fermi_velocity_1e5_m_per_s": 7.8, "resistivity_times_mean_free_path_1e-16_ohm_m2": 16.4}, "ground_state": {"method": "r²SCAN", "program": "dft", "energy_above_hull_meV_per_atom": 0, "magnetic_order": "antiferromagnetic"}, "notes_on_the_results": {"notes": ["On their own k-mesh, these sums have 0.15 states per eV and atom at the Fermi level."]}, "run_times": {"this_property": ["r²SCAN single point with band energies, 7 runs (14 atoms, 686 k-points, spin-polarised): from 12 s (bands at 64 k-points) to 29 s (bands at 935 k-points) on 16 vCPUs (AMD EPYC), summing to 2.2 min.", "BoltzTraP2, band interpolation and Boltzmann transport, 4 runs (14 atoms, 6 bands): from 10 s (357 irreducible k-points) to 15 s (935 irreducible k-points) on 4 vCPUs (Intel Xeon), summing to 47 s.", "Together these used 38 vCPU-minutes."]}}